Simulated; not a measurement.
{"material": "amorphous SiO₂/largely crystalline HfO₂ with an oxide layer of 75% Li and 25% Th", "family": "dipole layers between amorphous silica and largely crystalline hafnia", "design": {"dopant": "Th", "codopant": "Li", "share": 75}, "added_cations_1e14_per_cm2": {"Li": 5.44, "Th": 1.81}, "method": "Learned potentials made this structure. NEP89 quenched the two films, and PET-MAD relaxed them, and then, with every mass set to 25 u, melted the middle of the stack at 5000 K, held it at 3200 K for 4.5 ps, cooled it to 1400 K in 9 ps and then to 100 K, and relaxed it. r²SCAN at 500 eV (PAW, Γ point, dipole correction) then relaxed it for up to 12 steps, towards 0.12 eV/Å. Atoms tagged 0 stayed where the potentials put them, and those tagged 2 moved as one body. The undoped stacks' and crystalline oxides' values were calculated beforehand in the DFT code, with the same PAW files. A threshold shift is the vacuum step of a blank, which is the same stack with a layer of HfO₂, less this stack's.", "check_against_measurements": "This method missed its check: for six elements, differences between mean shifts were 0.32 V off, where 0.25 was allowed and predicting no change gives 0.44. That supports a large change's direction, and not its size. The other quantities are unchecked. No measured shift was compared for Li. No measured shift was compared for Th.", "limits": "There is no silicon channel, gate metal or fixed charge, and the layer was put at the interface by hand. The potentials have no explicit long-range electrostatics. PET-MAD's energies favour large dipoles more than r²SCAN's do, so it probably exaggerates differences between layers. The slab's free faces can set its gap. The melt's height is fixed by an assumed volume for each oxide, which the added thickness mostly repeats.", "note": "This is one small glass. Its step scatters from glass to glass by 0.6 to 1.2 V, depending on the layer, so only the mean of many is a prediction. A state's shares are as the DFT code divides it among the atoms, and another division would give other shares.", "zero_of_the_shifts": "The blank only adds HfO₂ to HfO₂, which should shift nothing, yet its vacuum step lies 0.26 ± 0.05 V from that of the stack with no layer, for an unknown cause. So the zero of these shifts is unsure by about that much, and those from the blank were mostly more negative than the measured ones.", "threshold_shift_of_all_cells_V": {"mean": -0.895, "standard_error": 0.072, "cells": 128, "mean_from_the_stack_with_no_layer": -0.631}, "r2SCAN": {"vacuum_step_hafnia_less_silica_eV": 0.249, "slab_gap_eV": 3.983, "highest_filled_state_shares": {"Si": 0.0, "O": 0.94, "Hf": 0.03, "Th": 0.03, "Li": 0.0}, "lowest_empty_state_shares": {"Si": 0.25, "O": 0.68, "Hf": 0.01, "Th": 0.0, "Li": 0.06}, "threshold_shift_V": -1.642, "largest_force_left_eV_per_angstrom": 0.104, "dopants": {"Li": {"effective_coordination_number": 3.05, "oxygen_bond_angstrom": 1.987, "share_of_its_oxygens_on_Si": 0.95, "share_of_its_oxygens_on_Hf": 0.26}, "Th": {"effective_coordination_number": 5.09, "oxygen_bond_angstrom": 2.284, "share_of_its_oxygens_on_Si": 0.5, "share_of_its_oxygens_on_Hf": 0.67}}, "Si_O_Si_bridges": 40, "oxygens_on_one_Si": 16, "O_O_bonds": 0}, "structure_from_the_learned_potentials": {"cell_angstrom": [10.5, 10.5, 28.0], "elements": "Si O O O O O O O O O Si Si O Si O O O O O Si O O Si Si Si O O Si O O O O O Si Si Si Si O O O Si O Si O O Si O Si O O O O O O O Si Si O O Si O Si Si O O Si O O O O O Si Hf Hf O Hf Hf O O O Hf O Hf O O O O O O O O O O O Hf Hf O O O O O O O O O O O Hf O O O Hf O Hf Hf O Hf O O Hf O Hf Hf O O Hf O O Hf O O Hf Hf O Hf O O O Hf O Hf O O Hf O O O Th O O Li Li Li Th Li Li O O Li", "tags": "010010000000111110100001100110100011110101010110101010110010011000011110111212122212222222211122112221121221121212111212122211122111212111121221111111111111111", "positions_angstrom": [[1.001, 0.464, 6.242], [0.046, 5.307, 14.911], [0.733, 9.462, 5.615], [10.414, 1.648, 5.9], [4.205, 4.598, 11.995], [9.079, 9.995, 8.579], [3.467, 5.588, 7.454], [7.79, 6.24, 5.254], [2.524, 7.428, 5.629], [0.857, 7.606, 7.567], [3.625, 1.691, 6.706], [9.263, 5.832, 5.836], [9.525, 7.699, 14.388], [4.428, 4.711, 13.691], [9.235, 9.094, 16.852], [10.034, 1.992, 12.417], [7.516, 4.645, 9.793], [1.061, 4.887, 7.803], [0.0, 6.835, 18.918], [0.24, 6.236, 8.197], [2.949, 3.075, 7.192], [9.174, 3.035, 7.933], [0.988, 7.881, 5.964], [9.686, 2.29, 10.847], [2.852, 4.167, 11.208], [4.939, 6.402, 5.306], [7.831, 2.153, 5.876], [2.146, 8.549, 13.394], [0.1, 6.357, 9.822], [4.55, 7.909, 7.386], [7.004, 7.049, 12.154], [6.599, 3.22, 7.933], [0.977, 0.293, 7.848], [2.572, 4.368, 8.066], [8.812, 7.87, 15.829], [0.076, 10.358, 9.157], [0.165, 5.279, 11.078], [7.5, 9.053, 10.427], [10.41, 6.859, 5.244], [3.008, 4.725, 14.519], [3.802, 6.824, 6.421], [0.977, 9.274, 9.851], [9.294, 2.764, 6.31], [0.124, 1.177, 10.126], [5.089, 1.95, 6.038], [6.426, 7.996, 11.062], [3.098, 4.212, 9.582], [7.906, 3.385, 8.911], [1.306, 7.162, 13.394], [3.947, 0.714, 7.939], [3.507, 0.447, 12.337], [9.305, 6.053, 7.461], [3.28, 8.42, 14.507], [6.349, 5.993, 7.416], [1.726, 5.31, 11.469], [3.94, 9.647, 11.52], [7.565, 9.588, 8.91], [6.233, 4.165, 5.479], [9.821, 5.816, 12.368], [6.339, 5.727, 5.809], [6.504, 0.295, 8.684], [5.007, 0.736, 9.234], [10.41, 6.468, 13.816], [2.498, 0.951, 5.794], [7.126, 8.416, 7.891], [6.422, 2.822, 6.346], [9.533, 4.225, 5.584], [10.219, 3.829, 10.59], [5.674, 7.301, 9.744], [2.381, 2.718, 11.639], [4.17, 9.952, 9.939], [5.906, 7.376, 8.121], [0.156, 0.181, 17.323], [8.781, 7.937, 18.656], [10.257, 1.661, 18.636], [8.81, 6.943, 22.327], [6.081, 1.9, 15.397], [1.806, 8.197, 20.743], [4.957, 8.926, 16.794], [1.809, 0.223, 20.938], [3.559, 9.609, 21.226], [5.308, 8.197, 20.745], [5.294, 2.888, 18.527], [0.062, 5.793, 22.751], [3.558, 2.986, 22.698], [8.809, 5.471, 20.941], [0.059, 8.233, 22.7], [5.307, 2.947, 20.741], [7.055, 2.985, 22.697], [7.058, 8.236, 22.702], [3.56, 0.546, 22.751], [1.739, 9.387, 17.043], [3.484, 3.786, 19.081], [4.775, 3.339, 16.649], [3.559, 4.358, 21.226], [0.059, 9.608, 21.229], [3.986, 1.104, 15.584], [4.846, 3.12, 14.014], [0.059, 2.985, 22.696], [7.058, 0.546, 22.756], [1.809, 2.948, 20.742], [9.161, 6.661, 16.852], [7.048, 2.038, 17.352], [3.56, 5.796, 22.754], [1.894, 6.626, 17.199], [8.808, 8.198, 20.745], [5.311, 0.222, 20.937], [0.235, 5.446, 17.324], [5.038, 2.007, 10.161], [5.308, 5.472, 20.938], [1.207, 9.849, 13.381], [7.058, 9.608, 21.231], [9.82, 1.146, 15.852], [1.81, 6.943, 22.325], [5.649, 8.391, 18.619], [6.273, 0.083, 14.655], [3.577, 10.426, 17.143], [8.808, 0.221, 20.942], [1.632, 3.875, 16.852], [5.309, 1.693, 22.325], [6.998, 7.004, 18.541], [8.809, 1.694, 22.326], [5.308, 6.943, 22.327], [7.057, 5.796, 22.751], [3.541, 9.004, 19.023], [1.665, 8.066, 18.587], [7.18, 9.505, 19.098], [0.059, 0.546, 22.752], [1.81, 1.695, 22.325], [0.14, 4.219, 19.047], [0.042, 9.4, 19.072], [1.654, 2.875, 18.651], [7.057, 4.359, 21.226], [1.992, 1.364, 17.355], [0.06, 4.359, 21.226], [2.837, 8.48, 11.845], [7.018, 3.954, 19.135], [9.27, 3.903, 16.88], [8.58, 2.886, 18.403], [1.812, 5.473, 20.935], [1.533, 1.208, 12.706], [3.555, 8.236, 22.697], [8.808, 2.947, 20.743], [3.038, 2.984, 15.599], [7.577, 2.811, 14.482], [4.558, 1.057, 18.421], [1.562, 2.185, 14.352], [5.623, 8.426, 14.427], [5.188, 6.046, 14.098], [7.249, 7.854, 15.644], [7.662, 5.498, 11.457], [1.353, 7.841, 10.786], [2.594, 9.751, 8.755], [9.667, 2.986, 14.786], [5.56, 3.848, 9.821], [4.54, 2.092, 12.093], [5.373, 8.98, 11.94], [8.238, 2.235, 10.132], [2.77, 6.469, 15.437]]}, "structure_after_r2SCAN": {"cell_angstrom": [10.5, 10.5, 28.0], "elements": "Si O O O O O O O O O Si Si O Si O O O O O Si O O Si Si Si O O Si O O O O O Si Si Si Si O O O Si O Si O O Si O Si O O O O O O O Si Si O O Si O Si Si O O Si O O O O O Si Hf Hf O Hf Hf O O O Hf O Hf O O O O O O O O O O O Hf Hf O O O O O O O O O O O Hf O O O Hf O Hf Hf O Hf O O Hf O Hf Hf O O Hf O O Hf O O Hf Hf O Hf O O O Hf O Hf O O Hf O O O Th O O Li Li Li Th Li Li O O Li", "tags": "010010000000111110100001100110100011110101010110101010110010011000011110111212122212222222211122112221121221121212111212122211122111212111121221111111111111111", "positions_angstrom": [[1.001, 0.464, 6.242], [-0.037, 4.928, 14.715], [0.733, 9.462, 5.615], [10.414, 1.648, 5.9], [4.126, 4.285, 11.956], [9.079, 9.995, 8.579], [3.467, 5.588, 7.454], [7.79, 6.24, 5.254], [2.524, 7.428, 5.629], [0.857, 7.606, 7.567], [3.625, 1.691, 6.706], [9.263, 5.832, 5.836], [9.397, 7.34, 14.258], [4.314, 4.304, 13.654], [8.972, 8.622, 16.705], [9.883, 1.908, 12.329], [7.535, 4.62, 9.83], [1.061, 4.887, 7.803], [-0.213, 6.242, 18.763], [0.24, 6.236, 8.197], [2.949, 3.075, 7.192], [9.174, 3.035, 7.933], [0.988, 7.881, 5.964], [9.614, 2.199, 10.767], [2.769, 3.935, 11.148], [4.939, 6.402, 5.306], [7.831, 2.153, 5.876], [2.008, 8.267, 13.23], [0.095, 6.291, 9.821], [4.55, 7.909, 7.386], [6.94, 6.979, 12.146], [6.599, 3.22, 7.933], [0.977, 0.293, 7.848], [2.572, 4.368, 8.066], [8.622, 7.398, 15.674], [0.089, 10.28, 9.132], [0.11, 5.096, 10.982], [7.487, 9.015, 10.419], [10.41, 6.859, 5.244], [2.891, 4.306, 14.461], [3.802, 6.824, 6.421], [1.022, 9.2, 9.786], [9.294, 2.764, 6.31], [0.095, 1.037, 10.172], [5.089, 1.95, 6.038], [6.414, 7.951, 11.046], [3.099, 4.156, 9.558], [7.906, 3.385, 8.911], [1.116, 6.91, 13.138], [3.947, 0.714, 7.939], [3.361, 0.238, 12.22], [9.305, 6.053, 7.461], [3.074, 8.093, 14.392], [6.349, 5.993, 7.416], [1.641, 5.059, 11.45], [3.867, 9.458, 11.429], [7.565, 9.588, 8.91], [6.233, 4.165, 5.479], [9.664, 5.518, 12.233], [6.339, 5.727, 5.809], [6.504, 0.295, 8.684], [4.99, 0.67, 9.238], [10.298, 6.135, 13.681], [2.498, 0.951, 5.794], [7.126, 8.416, 7.891], [6.422, 2.822, 6.346], [9.533, 4.225, 5.584], [10.219, 3.674, 10.378], [5.672, 7.259, 9.728], [2.261, 2.469, 11.444], [4.166, 9.834, 9.866], [5.906, 7.376, 8.121], [-0.054, -0.38, 17.139], [8.556, 7.36, 18.486], [10.03, 1.086, 18.448], [8.577, 6.267, 22.156], [5.948, 1.423, 15.273], [1.573, 7.522, 20.571], [4.749, 8.331, 16.611], [1.576, -0.453, 20.766], [3.326, 8.934, 21.055], [5.075, 7.522, 20.573], [5.094, 2.27, 18.378], [-0.171, 5.118, 22.579], [3.326, 2.311, 22.526], [8.576, 4.795, 20.77], [-0.174, 7.557, 22.528], [5.074, 2.271, 20.57], [6.822, 2.31, 22.525], [6.825, 7.56, 22.531], [3.327, -0.13, 22.58], [1.516, 8.81, 16.854], [3.264, 3.146, 18.909], [4.604, 2.807, 16.516], [3.326, 3.682, 21.055], [-0.174, 8.932, 21.058], [3.784, 0.615, 15.401], [4.714, 2.707, 13.892], [-0.174, 2.309, 22.524], [6.825, -0.13, 22.584], [1.576, 2.272, 20.57], [9.026, 6.178, 16.653], [6.898, 1.49, 17.186], [3.326, 5.12, 22.582], [1.743, 6.054, 17.079], [8.575, 7.522, 20.573], [5.078, -0.454, 20.766], [0.052, 4.92, 17.193], [5.006, 1.913, 10.196], [5.075, 4.796, 20.766], [1.064, 9.561, 13.105], [6.825, 8.932, 21.06], [9.744, 0.646, 15.64], [1.577, 6.267, 22.153], [5.418, 7.772, 18.442], [6.144, -0.392, 14.581], [3.375, 9.861, 16.903], [8.575, -0.454, 20.77], [1.392, 3.3, 16.683], [5.076, 1.017, 22.153], [6.789, 6.408, 18.324], [8.576, 1.018, 22.155], [5.075, 6.267, 22.156], [6.824, 5.121, 22.58], [3.312, 8.414, 18.852], [1.456, 7.507, 18.424], [6.952, 8.872, 18.922], [-0.174, -0.13, 22.58], [1.577, 1.019, 22.153], [-0.1, 3.613, 18.885], [-0.18, 8.8, 18.899], [1.421, 2.28, 18.483], [6.824, 3.683, 21.055], [1.813, 0.774, 17.232], [-0.173, 3.683, 21.054], [2.818, 8.228, 11.722], [6.794, 3.354, 18.977], [9.04, 3.443, 16.727], [8.4, 2.36, 18.251], [1.578, 4.797, 20.763], [1.376, 0.937, 12.455], [3.322, 7.561, 22.525], [8.575, 2.271, 20.571], [2.87, 2.504, 15.467], [7.431, 2.32, 14.347], [4.435, 0.423, 18.171], [1.426, 1.814, 14.135], [5.463, 7.989, 14.298], [5.079, 5.638, 14.042], [7.076, 7.286, 15.46], [7.695, 5.446, 11.521], [1.206, 7.743, 10.766], [2.616, 9.715, 8.707], [9.525, 2.551, 14.684], [5.542, 3.763, 10.005], [4.429, 1.866, 12.069], [5.314, 8.883, 11.889], [8.175, 2.156, 10.051], [2.653, 6.046, 15.366]]}, "run_times": ["melt and quench of 2 cells with the learned potential PET-MAD, 64 runs (159 atoms): 2,558 to 6,768 s each on 4 vCPUs (AMD EPYC, Intel Xeon).", "r²SCAN relaxation, 128 runs (159 atoms): 116 to 1,027 s each on 16 vCPUs (AMD EPYC, Intel Xeon).", "HSE06 single point, 4 runs (159 atoms): 545 to 753 s each on 16 vCPUs (Intel Xeon)."]}